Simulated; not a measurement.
{"formula": "NaAgFeF6", "space_group": "P4_2nm", "property": "refractive index and optical absorption", "method": {"name": "r²SCAN+U by independent particles, moved to HSE06's gap, without excitons, local fields, phonons or spin–orbit coupling", "program": "dft", "known_error": "We have no test on magnets, and in our tests on 54 other crystals with direct gaps over 1.2 eV, it missed the refractive index measured below the gap by 3% on average."}, "notes": ["HSE06 can hold up moments and open a false gap in a compound that is really a metal, as many with one d electron or a mixed valence are.", "The onsets share the error of HSE06's gap. In our tests on 44 magnetic insulators of 3d metals, HSE06 missed the measured gap, mostly an edge of absorption, by 0.7 eV on average, and was usually too wide.", "Coordinates of k are in the reciprocal axes of the conventional cell.", "The remaining notes are on the crystal's structure and ground state.", "r²SCAN+U can choose the wrong magnetic order, or give one to a crystal that really has none."], "caution": "Some of these results are doubtful; see the notes after them.", "structure": {"cell": {"a": 4.875, "c": 10.086}, "sites": [["Na", "2a", 0, 0, 0], ["Ag", "2a", 0, 0, 0.329], ["Fe", "2a", 0, 0, 0.6636], ["F", "4c", 0.1855, 0.1855, 0.5221], ["F", "4c", 0.1955, 0.1955, 0.8114], ["F", "4c", 0.2244, 0.2244, 0.1671]], "relaxed_in": "r²SCAN+U (U = 2.5 eV on Fe)", "starting_structure": "a calculated one from the Alexandria database"}, "values": {"refractive_index_at_long_wavelengths": 1.7, "electronic_permittivity": 2.88, "refractive_index_at_589_nm": 1.98, "refractive_index_at_589_nm_by_polarisation": {"across c": 2.08, "along c": 1.76}, "birefringence_at_long_wavelengths": 0.095, "birefringence_at_589_nm": 0.326, "abbe_number": null, "onset_of_direct_absorption_at_1_per_μm_eV": 2.18, "onset_above_band_gap_eV": 0.18, "onset_of_direct_absorption_at_10_per_μm_eV": 2.41, "direct_absorption_at_589_nm_per_μm": 0, "efficiency_of_an_ideal_solar_cell_0.5_μm_thick_by_direct_absorption_percent": 12.9}, "ground_state": {"method": "r²SCAN+U", "program": "dft", "energy_above_hull_meV_per_atom": 29, "magnetic_order": "ferrimagnetic"}, "notes_on_the_results": {"notes": ["Every transition is moved up by 1.68 eV, which makes the least direct gap 2.18 eV, as in HSE06. The band gap in HSE06 is 1.99 eV, and without phonons nothing is absorbed between the two.", "The transition across r²SCAN+U's least direct gap, at a point near k = (0.37, 0.37, 0.44), is weak: its Kane energy 2|p|²/m is 0.01 eV, as a mean over polarisations (0.02 across c and 0.00 along c). No transition at that point up to 3.0 eV higher has a mean Kane energy of 1 eV.", "The polarisations' onsets lie close together: their spread, from where one reaches 1 per μm to where all do, is 0.02 eV.", "Up to 9 eV, the mean ε₂, smoothed by 0.1 eV, has 5 peaks, of which the lowest in energy and the most prominent are 1.6 at 2.4 eV, 2.5 at 3.6 eV, 1.3 at 5.6 eV and 1.7 at 6.3 eV.", "The mean index doesn't rise from 656 nm to 486, where it is 1.84 and 1.46, so it has no Abbe number.", "Sunlight (AM1.5G) offers 14.7 mA/cm² above the band gap of 1.99 eV, of which a film 500 nm thick on a mirror, with no reflection at its front, absorbs 8.3 by direct transitions. With only the radiative loss of a perfect absorber with that gap, a film's efficiency would be 12.9%. That is as uncertain as the absorption near the edge.", "The shift exceeds the gap that it corrects, so the strength of the absorption near the edge is uncertain. Where that absorption is strong, the index is uncertain too, even at long wavelengths. In a magnet one shift for all transitions is crude, and those within an ion's own shell, which colour many such crystals, are missing.", "The remaining notes are on the crystal's structure and ground state.", "The crystal has moments on Ag, which has no U, and in our tests on such compounds the gap in r²SCAN+U was typically a third of HSE06's."]}, "run_times": {"this_property": ["HSE06 single point with band energies (18 atoms, 36 k-points, bands at 6 k-points, spin-polarised): 94 s on 16 vCPUs (Intel Xeon).", "r²SCAN+U single point with independent-particle optics (18 atoms, 192 k-points, 48-point k-mesh for the optics, 153 bands, k·p interpolation between the k-points, spin-polarised): 40 s on 16 vCPUs (Intel Xeon).", "r²SCAN+U single point with independent-particle optics (18 atoms, 192 k-points, 1 k-point for the optics, 31 empty bands, spin-polarised): 70 s on 16 vCPUs (Intel Xeon).", "Together these used 54 vCPU-minutes."]}}